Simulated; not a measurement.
{"formula": "MgZnAl", "space_group": "Imma", "property": "plasma frequency and Fermi velocity", "method": {"name": "r²SCAN", "program": "The DFT code and BoltzTraP2 26.3.1", "known_error": "In our tests on 28 metals, its plasma frequencies missed the measured ones by 13% in the median and were mostly too high, most of all in the magnets Fe and FeSn, at 1.7 and 2.6 times the measured."}, "notes": ["BoltzTraP2 interpolated the bands from 749 irreducible k-points. The sums over the Fermi surface are at 300 K, without spin–orbit coupling. The plasma frequency is Drude's, unscreened. All electrons are taken to have one mean free path λ, which isn't calculated. Correlations that make electrons heavier are left out."], "caution": "The crystal's structure or ground state is in some doubt; see the notes after the results.", "values": {"plasma_frequency_eV": 7.58, "rms_fermi_velocity_1e5_m_per_s": 10.5, "resistivity_times_mean_free_path_1e-16_ohm_m2": 9.49, "lowest_plasma_frequency_eV": 7.0, "highest_plasma_frequency_eV": 8.49, "resistivity_times_mean_free_path_along_best_axis_1e-16_ohm_m2": 7.91, "resistivity_times_mean_free_path_along_worst_axis_1e-16_ohm_m2": 10.8}, "structure": {"cell": {"a": 5.208, "b": 5.437, "c": 7.32}, "sites": [["Mg", "4e", 0, 0.25, 0.6228], ["Zn", "4c", 0.25, 0.25, 0.25], ["Al", "4a", 0, 0, 0]], "relaxed_in": "r²SCAN", "starting_structure": "a calculated one from the Alexandria database"}, "ground_state": {"method": "r²SCAN", "program": "dft", "energy_above_hull_meV_per_atom": 31, "magnetic_order": "none"}, "notes_on_the_results": {"notes": ["The plasma frequency is 8.49 eV along b, 7.17 along c and 7.00 along a, with a root mean square of 7.58. On their own k-mesh, these sums have 0.35 states per eV and atom at the Fermi level.", "The resistivity times λ is 7.91 × 10⁻¹⁶ Ω m² along b, 10.3 along c and 10.8 along a, with a harmonic mean of 9.49.", "The remaining notes are on the crystal's structure and ground state.", "Another structure of this formula, one built by analogy with a form of CaAuAl, in space group Pnma, lies 27 meV per atom below the crystal."]}, "run_times": {"this_property": ["r²SCAN single point with band energies, 2 runs (6 atoms, 432 k-points): 19 s (bands at 125 k-points) and 24 s (bands at 298 k-points) on 4 vCPUs (Intel Xeon).", "r²SCAN single point with band energies, 3 runs (6 atoms, 432 k-points): from 6 s (bands at 320 k-points) to 18 s (bands at 749 k-points) on 16 vCPUs, summing to 34 s.", "BoltzTraP2, band interpolation and Boltzmann transport, 3 runs (6 atoms): from 11 s (6 bands, 298 irreducible k-points) to 13 s (6 bands, 749 irreducible k-points) on 4 vCPUs (AMD EPYC), summing to 36 s.", "Together these used 14 vCPU-minutes."]}}